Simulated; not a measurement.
{"formula": "K3Mg2MnF9", "space_group": "P-3m1", "property": "refractive index and optical absorption", "method": {"name": "r²SCAN+U by independent particles, moved to HSE06's gap, without excitons, local fields, phonons or spin–orbit coupling", "program": "dft", "known_error": "We have no test on magnets, and in our tests on 54 other crystals with direct gaps over 1.2 eV, it missed the refractive index measured below the gap by 3% on average."}, "notes": ["In a magnet one shift for all transitions is crude, and those within an ion's own shell, which colour many such crystals, are missing.", "The onsets share the error of HSE06's gap. We have no test on such salts of divalent manganese, and in our tests on ten ionic halides without moments, to which it gave 4 to 6 eV, HSE06 was 1.1 to 2.6 eV narrower than the measured band gap.", "The remaining notes are on the crystal's structure and ground state.", "In our tests on five chlorides and bromides, the gap in r²SCAN with a U was up to 1.5 eV too narrow. We have tested no fluoride, whose gap may be several eV too narrow.", "r²SCAN+U can choose the wrong magnetic order, or give one to a crystal that really has none."], "caution": "The crystal's structure or ground state is in some doubt; see the notes after the results.", "values": {"refractive_index_at_long_wavelengths": 1.43, "electronic_permittivity": 2.05, "refractive_index_at_589_nm": 1.44, "birefringence_at_long_wavelengths": 0.0, "birefringence_at_589_nm": 0.0, "abbe_number": 110, "onset_of_direct_absorption_at_1_per_μm_eV": 8.57, "onset_above_band_gap_eV": 2.74, "onset_of_direct_absorption_at_10_per_μm_eV": 9.5, "direct_absorption_at_589_nm_per_μm": 0, "efficiency_of_an_ideal_solar_cell_0.5_μm_thick_by_direct_absorption_percent": 0.0}, "structure": {"cell": {"a": 5.723, "c": 7.023}, "sites": [["K", "1a", 0, 0, 0], ["K", "2d", "1/3", "2/3", 0.3344], ["Mg", "2d", "1/3", "2/3", 0.841], ["Mn", "1b", 0, 0, 0.5], ["F", "3e", 0.5, 0, 0], ["F", "6i", 0.1718, 0.8282, 0.675]], "relaxed_in": "r²SCAN+U (U = 1.7 eV on Mn)", "starting_structure": "a calculated one from the Alexandria database"}, "ground_state": {"method": "r²SCAN+U", "program": "dft", "energy_above_hull_meV_per_atom": 1, "magnetic_order": "ferromagnetic", "kind_of_order_is_decided_in_this_method": false}, "notes_on_the_results": {"notes": ["Every transition is moved up by 1.08 eV, which makes the least direct gap 5.85 eV, as in HSE06. The band gap in HSE06 is 5.83 eV, and without phonons nothing is absorbed between the two.", "The transition across r²SCAN+U's least direct gap, at Γ, is forbidden or nearly so: its Kane energy 2|p|²/m is under 0.01 eV. No transition at that point up to 3.0 eV higher has a mean Kane energy of 1 eV.", "Direct absorption that is under 1 per μm, but can still matter in a thick piece, begins at the least direct gap of 5.85 eV.", "Some polarisation reaches 1 per μm at 8.46 eV, and at 8.60 eV all of them do, a spread of 0.15 eV. By axis, it is first reached at 8.46 eV across c and 8.60 eV along c.", "Up to 13 eV, the mean ε₂, smoothed by 0.1 eV, has peaks of 1.0 at 10.2 eV and 1.0 at 11.2 eV.", "The remaining notes are on the crystal's structure and ground state.", "The magnetic order is undecided, since the lowest states are too close to rank with confidence.", "The gap depends on the order: in r²SCAN+U and on the same k-points, another state, with opposed spins and no net moment, has a gap that is 0.16 eV wider."]}, "run_times": {"this_property": ["HSE06 single point with band energies (15 atoms, 36 k-points, bands at 3 k-points, spin-polarised): 22 s on 16 vCPUs (AMD EPYC).", "r²SCAN+U single point with independent-particle optics (15 atoms, 288 k-points, 114 bands, k·p interpolation between the k-points, spin-polarised): 37 s on 16 vCPUs (Intel Xeon).", "r²SCAN+U single point with independent-particle optics (15 atoms, 288 k-points, 1 k-point for the optics, 34 empty bands, spin-polarised): 28 s on 16 vCPUs (Intel Xeon).", "Together these used 23 vCPU-minutes."]}}